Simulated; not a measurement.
{"formula": "Sr2BiFeO6", "space_group": "P2_1/c", "property": "lattice thermal conductivity", "of": {"temperature_K": 600}, "method": {"name": "the phonons' Boltzmann equation with three-phonon, four-phonon and isotope scattering but none by spins, and wave-like tunnelling between branches, on forces from r²SCAN+U", "program": "The DFT code, phono3py 4.13 and FourPhonon 1.3, with our own scripts for the force constants", "known_error": "In our tests near 300 K, some in PBEsol, crystals that were too anharmonic for this method or had imaginary modes came out at 0.3 to 4 times the measured value."}, "notes": ["The crystal is taken as perfectly ordered, and any mixing of its elements on one kind of site, as in a solid solution, would usually lower the conductivity, and greatly if their masses differ widely.", "The forces are those of the antiferromagnetic state that was calculated, at 0 K. Heat that the spins carry is left out, and so is their scattering of phonons. That scattering would lower the lattice's part, above all where the spins are disordered. In our test at 300 K, MnF₂, MnO and MnTe, and NiO and Fe₂O₃ with a U, came out at 0.7 to 1.4 times their measured conductivities, but Cr₂O₃ at 3.4 times.", "An element's sites are numbered in the order in which the structure lists them.", "Wavevectors q are in the reciprocal axes of the conventional cell.", "The vibrations are calculated without spin–orbit coupling, which can shift them with such heavy atoms.", "The remaining notes are on the crystal's structure and ground state.", "In our tests on oxides, the gap in r²SCAN with a U missed measured ones by 0.5 eV on average, and was about as often too wide as too narrow.", "r²SCAN+U can choose the wrong magnetic order, or give one to a crystal that really has none."], "caution": "Some of these results are doubtful; see the notes after them.", "structure": {"cell": {"a": 5.726, "b": 5.735, "c": 9.886, "beta": 125.24}, "sites": [["Sr", "4e", 0.2567, 0.0287, 0.7507], ["Bi", "2a", 0, 0, 0], ["Fe", "2d", 0.5, 0, 0.5], ["O", "4e", 0.1898, 0.013, 0.2559], ["O", "4e", 0.2571, 0.7122, 0.0349], ["O", "4e", 0.3237, 0.2223, 0.0354]], "relaxed_in": "r²SCAN+U (U = 2.5 eV on Fe)", "starting_structure": "a calculated one from the Alexandria database"}, "values": {"conductivity_W_per_m_K": null}, "ground_state": {"method": "r²SCAN+U", "program": "dft", "energy_above_hull_meV_per_atom": 0, "magnetic_order": "antiferromagnetic"}, "notes_on_the_results": {"notes": ["The conductivity isn't settled, since at 600 K the calculated widths of its phonons are on average 8.1% of their frequencies, and we trust this perturbation theory only up to 8%. The fitted force constants give no imaginary phonon.", "The solution itself came to 1.78 W/(m K), as a mean over directions. That and the figures below may be far off, and count as no values. In our tests, crystals that were too anharmonic mostly came out at 0.4 to 0.9 times their measured conductivities, but CuI at 4 times. The force constants were fitted to the forces in 70 randomly displaced supercells, with Born charges found by perturbation theory with PBEsol+U, on the crystal as relaxed in that, with a U of 3.5 eV on Fe.", "By direction, the solution came to 1.78 W/(m K) along a, 1.70 along b and 1.80 along c, and its principal values are 1.70, 1.77 and 1.86. The lowest lies along b.", "The heat capacity is 2.97 MJ/(m³ K). In displacements as large as classical thermal motion's, the cubic forces are 24% of the harmonic ones. The strongest bonds set that figure, which says little of a loosely held atom. Over all the modes, most of which carry little heat, the phonons' widths are on average 8.1% of their frequencies. Four-phonon collisions make 15% of the scattering of those that carry the heat.", "Half of the heat is carried by phonons below 56 cm⁻¹, and nine tenths below 257, in a spectrum that reaches 659 and whose widest gap runs from 424 to 459. Half is carried by free paths of over 11 nm, in modes that hold 0.35% of the heat capacity. Half is carried by phonons that are faster than 2.9 km/s, and half by those that live longer than 3.9 ps. These medians follow whichever modes still carry the heat, so more scattering can raise them.", "By frequency, in steps of 50 cm⁻¹ from zero, the shares of the heat are 47, 29, 8, 4, 2, 3, 3 and 1%, with 4% above 400. By branch, counted from the lowest at each wavevector, the first 6 carry 19, 25, 27, 1, 3 and 1%, and the other 54 together 25%.", "These are the 8 modes with the largest shares of the heat on this mesh of 405 wavevectors, each with its number of equivalent wavevectors, its frequency, speed and lifetime, and their joint share: branch 3 at q = (1/9, 0, 0), ×2, 48 cm⁻¹, 5.8 km/s, 10 ps, 4.4%; branch 3 at q = (0, 1/9, 0), ×2, 37 cm⁻¹, 5.5 km/s, 14 ps, 4.4%; branch 3 at q = (1/9, 0, −1/5), ×2, 44 cm⁻¹, 5.7 km/s, 10 ps, 4.1%; branch 3 at q = (0, 1/9, 1/5), ×4, 62 cm⁻¹, 5.5 km/s, 4.9 ps, 3.1%; branch 2 at q = (0, 1/9, 0), ×2, 23 cm⁻¹, 3.5 km/s, 22 ps, 3.0%; branch 3 at q = (1/9, 1/9, −1/5), ×4, 56 cm⁻¹, 5.3 km/s, 4.6 ps, 2.7%; branch 3 at q = (1/9, 1/9, 0), ×4, 60 cm⁻¹, 5.5 km/s, 3.9 ps, 2.5%; branch 3 at q = (0, 0, 1/5), ×2, 48 cm⁻¹, 5.6 km/s, 5.7 ps, 2.3%. The modes nearest Γ also stand for the longer waves that the mesh misses, so their shares, and those of the lowest frequencies, depend on the mesh. The four-phonon rates are sampled at random, so the lifetime and share of a mode that is scattered mostly that way can be far off.", "It would be 13% higher without four-phonon scattering, the same with one isotope of each element, and the same by relaxation times, which treat every collision as resisting the flow. Tunnelling between modes gives 35% of it, or 0.62 W/(m K), which is left out of the shares of the heat above. Our own correction for the longest sound waves, which phono3py's mesh samples poorly, gives 12% of the conductivity. In grains of 100 nm, whose walls scatter every phonon, it is 1.56 W/(m K), or 88% as much. That includes 0.62 W/(m K) of tunnelling, which was calculated again with the walls' scattering added to the modes' widths. Of the heat in those grains, tunnelling aside, half is carried below 60 cm⁻¹ and nine tenths below 295, and the lowest three branches carry 64%. With tunnelling, the conductivity within such a grain is 1.58 W/(m K) along a, 1.48 along b and 1.59 along c. Tunnelling isn't calculated again for the mean values without four-phonon scattering and with one isotope of each element, but is held at 0.62 W/(m K).", "By the fitted force constants, the lowest optical mode at Γ is 85 cm⁻¹, with 48% of its kinetic energy on Sr, 39% on Bi and 12% on O; and the lowest mode of the waves that double the cell, at q = (1/2, 0, 0), is 62 cm⁻¹, with 46% of its kinetic energy on Sr, 34% on Bi and 20% on O (11% on O1). A mode can be low because its atoms are heavy, so these shares needn't show which atom is held most loosely.", "At 600 K its phonons are strongly damped. Heat then also shifts their frequencies, which is left out, and can change the value by a third or more.", "A separate calculation of its harmonic spectrum, by frozen waves, found no imaginary mode at its own wavevectors."]}, "run_times": {"this_property": ["Drawing of randomly displaced supercells: 2 s on 4 vCPUs (AMD EPYC).", "r²SCAN+U single point, 74 runs (spin-polarised): from 14 s (60 atoms, 6 k-points) to 88 s (100 atoms, 12 k-points) on 16 vCPUs (AMD EPYC), summing to 45 min.", "PBEsol+U single point (20 atoms, 36 k-points, spin-polarised): 18 s on 4 vCPUs (AMD EPYC).", "PBEsol+U single point, 2 runs (20 atoms, spin-polarised): 20 s (150 k-points) and 30 s (192 k-points) on 16 vCPUs (AMD EPYC).", "PBEsol+U relaxation (20 atoms, 72 k-points, spin-polarised, 5 steps): 18 s on 16 vCPUs (AMD EPYC).", "PBEsol+U single point with band energies, 3 runs (20 atoms, 150 k-points, spin-polarised): from 22 s (bands at 15 k-points) to 45 s (bands at 260 k-points) on 16 vCPUs (AMD EPYC), summing to 90 s.", "PBEsol+U DFPT permittivity and Born charges with their ground state (20 atoms, 150 k-points, further k-points of its own for the field's response, spin-polarised): 4.2 min on 16 vCPUs (AMD EPYC).", "phono3py and FourPhonon, phonon Boltzmann transport with three-phonon scattering and randomly sampled four-phonon processes, after a fit of force constants to given forces (20 atoms, 405 three-phonon q-points): 6.9 min on 16 vCPUs (AMD EPYC).", "Together these used 16 vCPU-hours."]}}